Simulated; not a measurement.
{"formula": "Cr2VTe6", "space_group": "C2/m", "property": "one free layer's structure and bands, and the energy to peel it off the crystal", "method": {"name": "r²SCAN+rVV10", "program": "dft", "known_error": "Layers with moments or a Hubbard U are all but untested against measurement, and in our tests of r²SCAN+rVV10 on others its exfoliation energies lay within the wide scatter of measurements for three crystals and 35% under the one measurement for a fourth, and of gapless layers only graphene has been compared, whose work function it put 0.3 eV too low."}, "notes": ["Energies are for each Å² that the layer has in the crystal.", "The layer's values leave out spin–orbit coupling.", "The free layer keeps the order of spins that it has within the crystal, though the crystal as a whole is antiferromagnetic, and no other was tried.", "r²SCAN can give a metal moments that the real one lacks, so the layer's may be false, and so may the bands that it has with them.", "The shortest contact between the crystal's layers is Te–Te.", "The layer was relaxed with about 14 Å of vacuum between its images, keeping its symmetry, and wasn't tested for distortions or unstable vibrations. Its cell is converged to about 0.3% by its stress, with any steps made between relaxations in fixed cells.", "The space group and the ground state are the bulk crystal's, as are the sizes of the errors in the later notes, though their warnings about the method hold for the layer too.", "The remaining notes are on the crystal's structure and ground state.", "r²SCAN+rVV10 can give a metal moments that are too large, or that the real one lacks, and can choose the wrong order."], "caution": "The crystal's structure or ground state is in some doubt; see the notes after the results.", "values": {"exfoliation_energy_meV_per_Å2": 24.1, "exfoliation_energy_meV_per_atom": 100, "layer_band_gap_eV": 0.0, "layer_states_at_fermi_level_per_eV_per_atom": 0.3, "layer_work_function_eV": 5.32, "layer_magnetic_order": "ferromagnetic", "layer_net_moment_μB_per_formula_unit": 6.35, "layer_thickness_between_outermost_nuclei_Å": 3.42, "layer_strain_when_freed_percent": {"least": -4.2, "greatest": -2.0}, "layer_spacing_in_the_crystal_Å": 6.26, "shortest_contact_between_layers_Å": 3.74}, "structure": {"free_layer": {"layer_group_in_its_standard_setting": "p-1", "cell": {"a": 3.673, "b": 9.766, "gamma": 101.99}, "columns": ["element", "x", "y", "height_Å", "moment_within_its_sphere_μB"], "atoms": [["Cr", 0.3448, 0.674, -0.009, 2.93], ["Cr", 0.6552, 0.326, 0.009, 2.93], ["V", 0.0, 0.0, 0.0, 1.4], ["Te", 0.8969, 0.7781, -1.712, -0.15], ["Te", 0.5548, 0.1092, -1.707, -0.14], ["Te", 0.221, 0.446, -1.623, -0.17], ["Te", 0.779, 0.554, 1.623, -0.17], ["Te", 0.4452, 0.8908, 1.707, -0.14], ["Te", 0.1031, 0.2219, 1.712, -0.15]], "relaxed_in": "r²SCAN+rVV10"}, "bulk_crystal": {"cell": {"a": 14.13, "b": 3.809, "c": 9.059, "beta": 106.22}, "sites": [["Cr", "4i", 0.3382, 0, 0.6757], ["V", "2a", 0, 0, 0], ["Te", "4i", 0.0233, 0, 0.3055], ["Te", "4i", 0.3025, 0, 0.3651], ["Te", "4i", 0.3596, 0, 0.9801]], "relaxed_in": "r²SCAN+rVV10", "starting_structure": "a calculated one from the Alexandria database"}}, "ground_state": {"method": "r²SCAN+rVV10", "program": "dft", "energy_above_hull_meV_per_atom": 50, "magnetic_order": "antiferromagnetic", "kind_of_order_is_decided_in_this_method": false}, "notes_on_the_results": {"notes": ["The remaining notes are on the crystal's structure and ground state.", "The magnetic order is undecided, since the lowest states are too close to rank with confidence."]}, "run_times": {"this_property": ["r²SCAN+rVV10 single point, 11 runs (spin-polarised): from 23 s (9 atoms, 90 k-points, cell with vacuum) to 5.8 min (18 atoms, 540 k-points) on 16 vCPUs (AMD EPYC), summing to 46 min.", "r²SCAN+rVV10 relaxation in a fixed cell, 10 runs (9 atoms, 90 k-points, spin-polarised, cell with vacuum): from 36 s (4 steps) to 62 s (5 steps) on 16 vCPUs (AMD EPYC), summing to 7.3 min.", "r²SCAN+rVV10 single point with band energies (9 atoms, 90 k-points, bands at 206 k-points, spin-polarised, cell with vacuum): 54 s on 16 vCPUs (AMD EPYC).", "Together these used 14 vCPU-hours."]}}